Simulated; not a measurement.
{"formula": "ScV2O4", "space_group": "I4_1/amd", "property": "plasma frequency and Fermi velocity", "method": {"name": "r²SCAN+U (U = 1 eV on V)", "program": "The DFT code and BoltzTraP2 26.3.1", "known_error": "In our tests on 28 metals, its plasma frequencies missed the measured ones by 13% in the median and were mostly too high, most of all in the magnets Fe and FeSn, at 1.7 and 2.6 times the measured."}, "notes": ["BoltzTraP2 interpolated the bands from 12996 irreducible k-points. The sums over the Fermi surface are at 300 K, without spin–orbit coupling. The plasma frequency is Drude's, unscreened. All electrons are taken to have one mean free path λ, which isn't calculated. Correlations that make electrons heavier are left out.", "These figures depend on the U, and this method can leave a real Mott insulator metallic.", "These are the figures of the magnetic order that is given, and can change much with that order.", "The remaining notes are on the crystal's structure and ground state.", "r²SCAN+U can choose the wrong magnetic order, or give one to a crystal that really has none."], "caution": "Some of these results are doubtful; see the notes after them.", "values": {"plasma_frequency_eV": 1.42, "rms_fermi_velocity_1e5_m_per_s": 2.47, "resistivity_times_mean_free_path_1e-16_ohm_m2": 64.2, "lowest_plasma_frequency_eV": 0.09, "highest_plasma_frequency_eV": 1.74, "resistivity_times_mean_free_path_along_best_axis_1e-16_ohm_m2": 42.9, "resistivity_times_mean_free_path_along_worst_axis_1e-16_ohm_m2": null}, "structure": {"origin_choice": 2, "cell": {"a": 5.995, "c": 8.836}, "sites": [["Sc", "4a", 0, 0.75, 0.125], ["V", "8d", 0, 0, 0.5], ["O", "16h", 0, 0.0131, 0.2615]], "relaxed_in": "r²SCAN+U (U = 1 eV on V)", "starting_structure": "a calculated one from the Open Quantum Materials Database"}, "ground_state": {"method": "r²SCAN+U", "program": "dft", "energy_above_hull_meV_per_atom": 27, "magnetic_order": "antiferromagnetic"}, "notes_on_the_results": {"notes": ["The plasma frequency is 1.74 eV in the ab plane and 0.09 along c, with a root mean square of 1.42. On their own k-mesh, these sums have 0.14 states per eV and atom at the Fermi level.", "The resistivity times λ is 42.9 × 10⁻¹⁶ Ω m² in the ab plane and 14000 along c, with a harmonic mean of 64.2. A product of over 999 isn't given as a value, since it is only rough, and the k-mesh's noise can make it far too low.", "A plasma frequency under 0.2 eV may be mostly the k-mesh's noise.", "In this method it has few carriers, whose number rests on a slight overlap of the bands, so these figures are only rough.", "The remaining notes are on the crystal's structure and ground state.", "The crystal comes out as a metal with its U, which suits insulators: a U favours moments, and an order of charges or orbitals that would open a gap can be missed."]}, "run_times": {"this_property": ["r²SCAN+U single point with band energies, 21 runs (14 atoms, 245 k-points, spin-polarised): from 16 s (bands at 95 k-points) to 2.0 min (bands at 1,444 k-points) on 16 vCPUs (AMD EPYC), summing to 23 min.", "BoltzTraP2, band interpolation and Boltzmann transport, 4 runs (14 atoms, 4 bands): from 4 s (95 irreducible k-points) to 17 s (1,530 irreducible k-points) on 4 vCPUs (AMD EPYC), summing to 32 s.", "BoltzTraP2, band interpolation and Boltzmann transport, 2 runs (14 atoms, 4 bands): 66 s (4,505 irreducible k-points) and 10 min (12,996 irreducible k-points) on 32 vCPUs.", "Together these used 12 vCPU-hours."]}}